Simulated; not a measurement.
{"formula": "Ba2CuAu3Al4", "space_group": "P-4m2", "property": "Bader charges", "method": {"name": "r²SCAN, with Bader's analysis of the density", "program": "our DFT code", "known_error": "In our tests on over 100 crystals, our DFT code's and VASP's mean charges of an element differed by 0.01 e in the median, and by about 0.3 e at most, in perchlorates, where our DFT code's match a calculation with all the electrons."}, "notes": ["Sites are numbered by element in the order of the structure's list, and are given only where an element's atoms differ by 0.05 e or more.", "A Bader charge is not an oxidation state: in a salt it's usually smaller, and in an alloy it also counts how the atoms share the space.", "Our own script averages the atoms' charges, and gives any maximum of the density on a bond between two like atoms of a non-metal or metalloid to those atoms.", "Electrons between the atoms, as in an electride, count as an atom's unless the density has a maximum there.", "The values leave out spin–orbit coupling."], "structure": {"cell": {"a": 4.607, "c": 10.498}, "sites": [["Ba", "2g", 0, 0.5, 0.246], ["Cu", "1a", 0, 0, 0], ["Au", "1b", 0.5, 0.5, 0], ["Au", "2g", 0, 0.5, 0.6268], ["Al", "1c", 0.5, 0.5, 0.5], ["Al", "1d", 0, 0, 0.5], ["Al", "2g", 0, 0.5, 0.8868]], "relaxed_in": "r²SCAN", "starting_structure": "a calculated one from the Alexandria database"}, "values": {"mean_charges_e": {"Ba": 1.25, "Cu": -0.87, "Au": -2.27, "Al": 1.29}, "charges_of_unlike_sites_e": {"Au1": -1.93, "Au2": -2.44, "Al1": 1.39, "Al2": 1.4, "Al3": 1.19}, "mean_basin_volumes_Å3": {"Ba": 25.2, "Cu": 21.6, "Au": 34.2, "Al": 12.0}}, "ground_state": {"method": "r²SCAN", "program": "our DFT code", "energy_above_hull_meV_per_atom": 77, "magnetic_order": "none"}, "run_times": {"this_property": ["Our DFT code, r²SCAN single point with Bader charges (10 atoms, 384 k-points): 52 s on 4 vCPUs (AMD EPYC)."]}}